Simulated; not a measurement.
{"formula": "RbAgSbCl6", "space_group": "P312", "property": "a calculation that gave no result", "of": {"calculation": "magnetocrystalline anisotropy", "settings": {"functional": "r2SCAN", "self-consistent": false}}, "method": {"name": "magnetocrystalline anisotropy, for the crystal as relaxed in r²SCAN+rVV10", "program": "dft"}, "notes": ["The remaining notes are on the crystal's structure and ground state.", "r²SCAN+rVV10 can choose the wrong magnetic order, or give one to a crystal that really has none."], "caution": "The crystal's structure or ground state is in some doubt; see the notes after the results.", "structure": {"cell": {"a": 6.876, "c": 6.913}, "sites": [["Rb", "1a", 0, 0, 0], ["Ag", "1d", "1/3", "2/3", 0.5], ["Sb", "1f", "2/3", "1/3", 0.5], ["Cl", "6l", 0.381, 0.0221, 0.713]], "relaxed_in": "r²SCAN+rVV10", "starting_structure": "a calculated one from the Alexandria database"}, "ground_state": {"method": "r²SCAN+rVV10", "program": "dft", "energy_above_hull_meV_per_atom": 91, "magnetic_order": "antiferromagnetic", "kind_of_order_is_decided_in_this_method": false}, "notes_on_the_results": {"notes": ["The anisotropy is not settled, since the spins' response to spin–orbit coupling could not be solved in second variation. Self-consistent runs, which don't need that response, weren't made.", "The remaining notes are on the crystal's structure and ground state.", "The magnetic order is undecided, since the lowest states are too close to rank with confidence.", "The gap depends on the order: in r²SCAN+rVV10 and on the same k-points, another state, with a net moment of 1.0 μB per formula unit, has a gap that is 0.26 eV narrower.", "In r²SCAN+rVV10, a gap as narrow as this crystal's is often half the real one, or less."]}, "run_times": {"this_calculation": ["r²SCAN single point with force-theorem magnetic anisotropy, stopped by an error (18 atoms, 32 k-points, spin-polarised): 2.0 min on 16 vCPUs (Intel Xeon).", "r²SCAN single point (18 atoms, 32 k-points, spin-polarised): 34 s on 4 vCPUs (Intel Xeon).", "pymatgen, Ewald sums of magnetic dipoles: 1 s on 4 vCPUs (Intel Xeon).", "Together these used 34 vCPU-minutes."]}}